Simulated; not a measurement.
{"formula": "TlCuAmSe3", "space_group": "Cmcm", "property": "relaxed structure and formation energy", "method": {"name": "r²SCAN+rVV10", "program": "dft", "known_error": "On compounds of Pa to Cm in our tests, with or without rVV10, it missed over 50 measured formation enthalpies by 0.07 to 0.08 eV per atom and 147 volumes by 2.2% on average."}, "notes": ["DFT took every step of the relaxation. No distortion of lower symmetry was looked for, except any that an order of spins or orbitals brings, so the crystal may be unstable against one.", "The values with spin–orbit coupling rest on a further run, with no atom moved and the spins started along c. All the others leave it out. With Pa to Cm we haven't tested the coupling's effect on the formation energy against measurement, and it can differ much between functionals and between programs.", "The hull is built from a list of measured and predicted phases of these elements, in the same method. Most of those were relaxed by a learned potential and then loosely by DFT, which in a few left the potential's cell as it was.", "In our tests the cohesive energies of 22 transition metals missed by 0.4 eV per atom on average, and a compound carries its elements' errors in proportion.", "In our tests the cohesive energies of Th to Cm missed by up to 1 eV per atom.", "Without spin–orbit coupling, which lowers free atoms of Tl, Pb, Bi and Po, the cohesive energy is too high.", "The density takes Am's mass number as 243.", "The states at the Fermi level are averaged over about 0.1 eV.", "A label such as Se1 counts that element's sites, in the structure's order.", "Our list of phases has no other structure of this formula, so none was compared.", "Nearly all the compounds of Am from which the hull is built are copies of like elements' compounds, so a missing competing phase is likelier than usual.", "A partly filled 5f shell has several states in r²SCAN, and a calculation can end in one that is up to 0.1 eV per atom above the lowest, with another gap and another ranking of the magnetic orders. In our tests against measurement, r²SCAN bound trivalent americium too weakly, by about 0.8 eV for each Am atom, and tetravalent by 0.4. So it can make americium divalent where it really isn't.", "The moments on americium are the spins alone, without the orbital moment. In trivalent americium, the usual kind, the orbital moment cancels the spin, so americium may really have no moment.", "Americium has no stable isotope, so this crystal is radioactive.", "r²SCAN puts the filled 5f levels of americium too high and the empty ones too low, which can close a gap.", "r²SCAN+rVV10 can give a metal moments that are too large, or that the real one lacks, and can choose the wrong order."], "caution": "Some of these results are doubtful; see the notes after them.", "values": {"formation_energy_eV_per_atom": -0.954, "energy_above_hull_meV_per_atom": 23, "cohesive_energy_eV_per_atom": 3.82, "band_gap_eV": 0.0, "states_at_fermi_level_per_eV_per_atom": 0.48, "unenhanced_sommerfeld_coefficient_mJ_per_K2_per_mol_of_atoms": 1.14, "density_g_per_cm3": 8.09, "volume_Å3_per_atom": 25.59, "magnetic_order": "antiferromagnetic", "kind_of_order_is_decided_in_this_method": false, "net_moment_μB_per_formula_unit": 0.0, "formation_energy_with_spin_orbit_eV_per_atom": -0.957, "band_gap_with_spin_orbit_eV": 0.0, "states_at_fermi_level_with_spin_orbit_per_eV_per_atom": 0.54, "dimensions_of_bonding": 3, "is_polar": false, "nearest_neighbours_Å": {"Cu–Se": 2.4, "Am–Se": 2.83, "Tl–Se": 3.27}, "neighbours": {"Tl": "8 Se (2 at 3.27, 4 at 3.30 and 2 at 3.75 Å) and 2 Cu at 3.66 Å [1 more Se at 4.47 Å]", "Cu": "4 Se (2 at 2.40 and 2 at 2.49 Å), 4 Am at 3.40 Å and 2 Tl at 3.66 Å [CuSe₄ tetrahedron]", "Am": "6 Se (2 at 2.83 and 4 at 2.85 Å) [AmSe₆ octahedron]", "Se1": "2 Cu at 2.49 Å (110° apart), 2 Am at 2.83 Å and 2 Tl at 3.27 Å", "Se2": "1 Cu at 2.40 Å, 2 Am at 2.85 Å and 3 Tl (2 at 3.30 and 1 at 3.75 Å)"}, "lowest_mixture_of_other_formulas": [{"formula": "TlCu2Se2", "space_group": "I4/mmm", "share_of_atoms": 0.417, "formation_energy_eV_per_atom": -0.312, "structure_is_from": "the Materials Project"}, {"formula": "TlAmSe2", "space_group": "R-3m", "share_of_atoms": 0.333, "formation_energy_eV_per_atom": -1.347, "structure_is_by_analogy": true}, {"formula": "AmSe2", "space_group": "P2_1/c", "share_of_atoms": 0.25, "formation_energy_eV_per_atom": -1.591, "structure_is_by_analogy": true}], "energy_above_that_mixture_meV_per_atom": 23}, "structure": {"cell": {"a": 4.074, "b": 14.071, "c": 10.715}, "sites": [["Tl", "4c", 0, 0.2522, 0.25], ["Cu", "4c", 0, 0.5361, 0.25], ["Am", "4a", 0, 0, 0], ["Se", "4c", 0, 0.9344, 0.25], ["Se", "8f", 0, 0.3672, 0.5652]], "relaxed_in": "r²SCAN+rVV10", "before_relaxation": {"source": "a guess, made by putting other elements into another crystal's structure, with its cell estimated from like compounds, by learned potentials and a fit to DFT's volumes", "space_group": "Cmcm", "cell": {"a": 4.106, "b": 14.373, "c": 10.704}, "sites": [["Tl", "4c", 0, 0.2527, 0.25], ["Cu", "4c", 0, 0.5394, 0.25], ["Am", "4a", 0, 0, 0], ["Se", "4c", 0, 0.94, 0.25], ["Se", "8f", 0, 0.372, 0.5586]]}}, "notes_on_the_results": {"notes": ["Through its 8 Se, Tl shares faces with 2 Tl, edges with 4 Tl, 3 Cu and 6 Am, and corners with 4 Cu and 4 Am. Through its 4 Se, Cu shares edges with 3 Tl and 4 Am, and corners with 4 Tl and 2 Cu (Cu–Se–Cu 110°). Through its 6 Se, Am shares edges with 6 Tl, 4 Cu and 2 Am, and corners with 4 Tl and 2 Am (Am–Se–Am 142°).", "The formation energy is relative to hcp Tl, fcc Cu, double hcp Am (antiferromagnetic in r²SCAN+rVV10, unlike the real metal) and trigonal Se.", "The relaxed crystal is itself among the listed phases, one built by analogy with a form of TlCuThSe₃.", "The magnetic order is undecided, since the lowest states are too close to rank with confidence."]}, "run_times": {"relaxation_and_ground_state": ["r²SCAN+rVV10 single point (12 atoms, 48 k-points, spin-polarised): 3.2 min on 4 vCPUs (Intel Xeon).", "r²SCAN+rVV10 single point, 15 runs (spin-polarised, light settings): from 17 s (12 atoms, 160 k-points) to 3.5 min (24 atoms, 80 k-points) on 16 vCPUs, summing to 20 min.", "r²SCAN+rVV10 relaxation, 3 runs (spin-polarised): from 61 s (12 atoms, 288 k-points, 2 steps) to 6.5 min (12 atoms, 144 k-points, 10 steps) on 16 vCPUs, summing to 11 min.", "r²SCAN+rVV10 single point with band energies (24 atoms, 144 k-points, bands at 99 k-points, spin-polarised): 6.2 min on 16 vCPUs (Intel Xeon).", "r²SCAN+rVV10 single point with density of states (24 atoms, 32 k-points, 256-point k-mesh for the density of states, spin-polarised): 2.8 min on 16 vCPUs (Intel Xeon).", "r²SCAN+rVV10+SOC single point with density of states (24 atoms, 32 k-points, 256-point k-mesh for the density of states): 33 min on 16 vCPUs (Intel Xeon).", "Together these used 20 vCPU-hours."]}}